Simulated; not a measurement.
{"formula": "LaYRh2Ge4", "space_group": "Immm", "property": "optical response and colour of a metal", "method": {"name": "r²SCAN", "program": "dft", "known_error": "In our tests on 21 metals, its reflectance near 633 nm missed the measured one by 4 percentage points in the median, but by 19 to 28 in copper, TiN and AuAl₂, and in an earlier test by 38 in VN."}, "notes": ["The spectrum is that of independent particles, without local fields or spin–orbit coupling. The free electrons' damping isn't calculated, but taken as 0.1 eV. The transitions between bands are smeared by 0.1 eV, and their lifetimes, which would smooth peaks and dips, are left out.", "A reflectance is a flat surface's at normal incidence, and the colour is that of its mirror reflection in daylight. They and ε are means over polarisations. The film is free-standing and has that mean ε, and the sunlight is AM1.5G. The sphere is far smaller than the wavelength, and a value for a range is a mean over photon energy. The dip is the lowest clear local minimum from 390 to 750 nm, and its place is only rough.", "r²SCAN misplaces the f levels of La, so the transitions from or to them are unreliable.", "The lowest plasmon is taken as the first energy at which ε₁ rises through zero with an ε₂ under 2, or under 5 if that zero is sharp. The strongest peak of energy loss can lie far higher. Over 8 eV ε₁ often grazes zero, so the plasmon can be many eV wide, and another zero could have counted. Its energy hasn't been tested against measurement."], "values": {"unscreened_plasma_energy_of_free_electrons_eV": 2.98, "least_unscreened_plasma_energy_over_polarisations_eV": 1.72, "polarisation_of_plasmon_and_onset": "along a", "lowest_plasmon_eV": 15.49, "interband_onset_eV": null, "reflectance_percent": {"450 nm": 45, "550 nm": 45, "633 nm": 44, "650 nm": 45}, "permittivity_at_633_nm": {"ε1": 5.2, "ε2": 14}, "dip_in_reflectance": {"wavelength_nm": 600, "reflectance_percent": 44}, "interband_ε2": {"0.5 eV": 48, "0.75 eV": 36, "1 eV": 27, "1.25 eV": 21, "1.5 eV": 18, "2 eV": 14, "3 eV": 13, "5 eV": 11}, "colour_CIELAB": {"L*": 73, "a*": -2, "b*": -1, "C*": 2}, "sunlight_absorbed_by_an_opaque_piece_percent": 49, "daylight_through_a_10_nm_film_percent": 28, "width_of_hyperbolic_range_eV": 0.0, "absorption_of_a_small_sphere_in_water_um2_per_um3": {"400 to 700 nm": 14, "700 to 1350 nm": 6.7}, "mean_interband_ε2_from_800_to_2500_nm": 29}, "structure": {"cell": {"a": 4.356, "b": 8.926, "c": 16.108}, "sites": [["La", "4g", 0, 0.2384, 0], ["Y", "4i", 0, 0, 0.2068], ["Rh", "8l", 0, 0.2462, 0.3503], ["Ge", "4i", 0, 0, 0.4201], ["Ge", "4j", 0.5, 0, 0.0797], ["Ge", "8l", 0, 0.3471, 0.1993]], "relaxed_in": "r²SCAN", "starting_structure": "a guess, made by putting other elements into another crystal's structure, and relaxing or resizing it with learned potentials"}, "ground_state": {"method": "r²SCAN", "program": "dft", "energy_above_hull_meV_per_atom": 0, "magnetic_order": "none"}, "notes_on_the_results": {"notes": ["The free electrons' plasma energy is 2.98 eV (4.6 along a, 1.7 along b and 1.7 along c). The plasmon is given for light polarised along a, where the crystal conducts best. That polarisation's ε₁ first rises through zero at 1.31 eV, but with an ε₂ of 14 that is too damped to count as a plasmon. The lowest zero that is sharp, or has little loss, is the plasmon at 15.49 eV.", "For light polarised along a, the ε₂ of the transitions between bands is already over 1 at 0.3 eV, the lowest energy that is looked at, so no onset is given. A clear window, in which it stays under 1 just above the plasmon, is looked for only where the plasmon lies under 5 eV.", "At 633 nm, by axis, ε is 4.9 + 9.9i along a, 11 + 15i along b and 0.05 + 17i along c. Depending on the polarisation, it reflects 36% along a, 44% along b and 51% along c, a contrast of 15 points.", "The absorption of a small sphere of it in water has no strong, clear peak between 0.5 and 5 eV, but rises to 46 μm² per μm³ by 5 eV. The sphere's plasmon needs ε₁ near −3.5 and a small ε₂.", "From 0.3 eV, the lowest energy that is looked at, to 1.31 eV, ε₁ is negative for one polarisation and positive for another, and that is the widest of several such stretches. But to count as hyperbolic it has to be larger in size than ε₂ in both, and no such range is 0.05 eV wide. Within that stretch it comes nearest at 0.32 eV, where ε is −155 + 105i along a, 35 + 61i along b and 29 + 81i along c."]}, "run_times": {"this_property": ["r²SCAN single point with independent-particle optics (16 atoms, 225 k-points, 259 bands, k·p interpolation between the k-points): 82 s on 16 vCPUs (AMD EPYC)."]}}